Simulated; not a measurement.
{"formula": "Cu2TiAl", "space_group": "P6_3/mmc", "property": "electric field gradients and quadrupole couplings", "method": {"name": "r²SCAN", "program": "dft", "known_error": "In our tests on 74 crystals, 83 quadrupole couplings of various elements lay typically 10% from the measured ones, and within 25% four times in five, though small ones can be far off."}, "notes": ["The gradients are for atoms at rest. Vzz is the tensor's principal value of largest size. A coupling is the size of eQVzz/h, for the isotope's tabulated quadrupole moment Q (Stone, IAEA, INDC(NDS)-0833, 2021)."], "caution": "Some of these results are doubtful; see the notes after them.", "structure": {"cell": {"a": 4.105, "c": 7.594}, "sites": [["Cu", "4f", "1/3", "2/3", 0.5888], ["Ti", "2c", "1/3", "2/3", 0.25], ["Al", "2a", 0, 0, 0]], "relaxed_in": "r²SCAN", "starting_structure": "a calculated one from the Open Quantum Materials Database"}, "values": {"sites": {"Cu": {"Vzz_1e21_V_per_m2": -0.18, "asymmetry": 0.0, "Vzz_axis": "along c (along its bonds to Cu and Ti)", "isotope": "63Cu", "quadrupole_coupling_size_MHz": 0.98, "highest_NQR_line_MHz": 0.49}, "Ti": {"Vzz_1e21_V_per_m2": -2.09, "asymmetry": 0.0, "isotope": "49Ti", "quadrupole_coupling_size_MHz": 12.5, "highest_NQR_line_MHz": 2.67}, "Al": {"Vzz_1e21_V_per_m2": 3.15, "asymmetry": 0.0, "isotope": "27Al", "quadrupole_coupling_size_MHz": 11.2, "highest_NQR_line_MHz": 3.35}}}, "ground_state": {"method": "r²SCAN", "program": "dft", "energy_above_hull_meV_per_atom": 57, "magnetic_order": "none"}, "notes_on_the_results": {"notes": ["By Löwdin's projections, Cu's d orbitals hold 9.67 electrons, and dxy + dx²−y² − (dxz + dyz)/2 − dz² is +0.02, with z along the axis of Vzz. These counts move charge from anions to cations, so they compare only between sites with like neighbours, and to about 0.03 electron. A positive imbalance makes Vzz more positive, but uneven p orbitals, which aren't counted, often outweigh it.", "At Ti and Al, a coarser mesh of k-points may change the gradient by up to a quarter, or by 0.04 × 10²¹ V/m² where it is small.", "The remaining notes are on the crystal's structure and ground state.", "The crystal lies 57 meV per atom above another structure of this formula, a measured one (COD 1541231) in space group Fm-3m."]}, "run_times": {"this_property": ["r²SCAN single point with electric field gradients (8 atoms, 4,400 k-points): 8 s on 16 vCPUs (AMD EPYC).", "r²SCAN single point with electric field gradients (8 atoms, 2,304 k-points): 32 s on 4 vCPUs (Intel Xeon).", "r²SCAN single point (8 atoms, 1,008 k-points): 24 s on 4 vCPUs (Intel Xeon).", "Together these used 5.9 vCPU-minutes."]}}